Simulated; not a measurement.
{"formula": "CuAuSn", "space_group": "I4/mmm", "property": "relaxed structure and formation energy", "method": {"name": "r²SCAN", "program": "dft", "known_error": "On alloys and other crystals with few anions or none in our tests, it missed measured formation enthalpies by 0.05 eV per atom and volumes by 1.5% on average."}, "notes": ["A learned potential took the relaxation's first steps, and DFT finished it. No distortion of lower symmetry was looked for, except any that an order of spins or orbitals brings, so the crystal may be unstable against one.", "The values with spin–orbit coupling rest on a further run, with no atom moved. All the others leave it out.", "The hull is built from a list of measured and predicted phases of these elements, in the same method. Most of those were relaxed by a learned potential and then loosely by DFT, which in a few left the potential's cell as it was.", "In our tests the cohesive energies of 22 transition metals missed by 0.4 eV per atom on average, and a compound carries its elements' errors in proportion.", "The states at the Fermi level are averaged over about 0.1 eV.", "The formation energy is relative to fcc Cu, fcc Au and grey Sn.", "Our list of phases has no other structure of this formula, so none was compared.", "r²SCAN puts grey tin, the reference for Sn, about 0.1 eV per atom too far below white tin, the metal (against the real difference in Mehl et al., arXiv:2010.07168). So a metal's formation energy can be about 0.1 eV too high for each Sn atom, as our fit to measured intermetallics also finds, with a wide scatter. That changes its energy above the hull only where elemental Sn is a competing phase."], "values": {"formation_energy_eV_per_atom": -0.063, "energy_above_hull_meV_per_atom": 24, "cohesive_energy_eV_per_atom": 3.59, "band_gap_eV": 0.0, "states_at_fermi_level_per_eV_per_atom": 0.29, "unenhanced_sommerfeld_coefficient_mJ_per_K2_per_mol_of_atoms": 0.69, "density_g_per_cm3": 11.62, "volume_Å3_per_atom": 18.06, "magnetic_order": "none", "formation_energy_with_spin_orbit_eV_per_atom": -0.07, "band_gap_with_spin_orbit_eV": 0.0, "states_at_fermi_level_with_spin_orbit_per_eV_per_atom": 0.3, "dimensions_of_bonding": 3, "is_polar": false, "nearest_neighbours_Å": {"Cu–Au": 2.66, "Au–Sn": 2.75}, "neighbours": {"Cu": "4 Au at 2.66 Å, 4 Sn at 2.86 Å and 4 Cu at 2.90 Å [cuboctahedron]", "Au": "4 Cu at 2.66 Å and 5 Sn (1 at 2.75 and 4 at 2.92 Å)", "Sn": "5 Au (1 at 2.75 and 4 at 2.92 Å) and 4 Cu at 2.86 Å"}, "shortest_distances_of_other_pairs_Å": {"Au–Au": 3.38, "Sn–Sn": 3.79}, "lowest_mixture_of_other_formulas": [{"formula": "AuSn", "space_group": "P6_3/mmc", "share_of_atoms": 0.667, "formation_energy_eV_per_atom": -0.13, "structure_is_from": "the Materials Project"}, {"formula": "Cu", "share_of_atoms": 0.333}], "energy_above_that_mixture_meV_per_atom": 24}, "structure": {"cell": {"a": 4.101, "c": 12.884}, "sites": [["Cu", "4c", 0, 0.5, 0], ["Au", "4e", 0, 0, 0.1312], ["Sn", "4e", 0, 0, 0.3448]], "relaxed_in": "r²SCAN", "before_relaxation": {"source": "a calculated one from the Materials Project", "space_group": "I4/mmm", "cell": {"a": 4.18, "c": 12.977}, "sites": [["Cu", "4c", 0, 0.5, 0], ["Au", "4e", 0, 0, 0.1292], ["Sn", "4e", 0, 0, 0.344]]}}, "notes_on_the_results": {"notes": ["The relaxed crystal is itself among the listed phases, one from the Materials Project, and the Materials Project or the COD lists a sample in its space group.", "No lower state came from starting with parallel spins."]}, "run_times": {"relaxation_and_ground_state": ["r²SCAN single point, 5 runs (6 atoms): from 7 s (288 k-points, light settings) to 34 s (288 k-points, spin-polarised, light settings) on 4 vCPUs, summing to 80 s.", "r²SCAN relaxation (6 atoms, 400 k-points, 7 steps): 31 s on 4 vCPUs (AMD EPYC).", "r²SCAN single point with band energies (6 atoms, 400 k-points, bands at 184 k-points): 27 s on 4 vCPUs (Intel Xeon).", "r²SCAN single point with density of states (6 atoms, 147 k-points, 1,176-point k-mesh for the density of states): 11 s on 4 vCPUs (Intel Xeon).", "r²SCAN+SOC single point with density of states (6 atoms, 147 k-points, 1,176-point k-mesh for the density of states): 58 s on 16 vCPUs (Intel Xeon).", "Together these used 25 vCPU-minutes."]}}